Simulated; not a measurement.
{"formula": "C9H8N4", "space_group": "P4_2/n", "property": "orbital make-up of the electronic states", "method": {"name": "r²SCAN+rVV10, with Löwdin's projections of the states", "program": "our DFT code", "known_error": "In our tests on 61 crystals, our DFT code and VASP agreed within 0.05 eV on a centre and 1 point on a share nine times in ten, but another choice of orbitals often changes a share by 10 to 60% of itself, and typically moves a centre by 0.1 eV, or by 0.3 for an early metal's d and 0.7 for a metal's p."}, "notes": ["Our DFT code projects the states on free atoms' orbitals, made orthogonal by Löwdin's method, and our own script averages over energy, so counts and shares are approximate.", "A shell's centre is the mean energy of the middle 80% of its filled states, over all its element's atoms, and its marks are the means around their 10% and 90% points. Its count includes its share of the bonds, so a formally empty shell has one too.", "What a shell has below the lowest energy that is counted, as in the 2s bands of N, O and F, is left out, so its count can be short.", "Energies are from the valence-band top, and states are counted down to −12 eV. A shell may have gaps between its marks, so its centre is a mean and needn't be a level. Weight in a distant band can pull a mark far out, and the centre too.", "The shares of the highest filled and the lowest empty state are means over any states that are degenerate with them. Those within 0.3 eV can differ, since a flatter band nearby can outweigh that state.", "The remaining notes are on the crystal's structure and ground state.", "In a crystal of molecules, the gap in r²SCAN+rVV10 was typically 35 to 45% narrower than by G₀W₀ in our tests."], "values": {"filled_shells": {"C 2p": {"electrons_per_atom": 2.6, "centre_eV": -3.02, "lower_mark_eV": -7.1, "upper_mark_eV": -0.3}, "H 1s": {"electrons_per_atom": 0.7, "centre_eV": -4.02, "lower_mark_eV": -6.9, "upper_mark_eV": -0.8}, "N 2p": {"electrons_per_atom": 3.2, "centre_eV": -2.88, "lower_mark_eV": -7.4, "upper_mark_eV": -0.8}}, "shares_within_0.3_eV_of_the_valence_band_top_percent": {"C 2p": 52, "N 2p": 6, "H 1s": 2, "the rest": 40}, "shares_within_0.3_eV_of_the_conduction_band_bottom_percent": {"C 2p": 60, "N 2p": 24, "H 1s": 8, "the rest": 8}, "shares_of_the_highest_filled_state_percent": {"C 2p": 52, "N 2p": 5, "H 1s": 2, "the rest": 41}, "shares_of_the_lowest_empty_state_percent": {"C 2p": 52, "N 2p": 24, "H 1s": 17, "the rest": 7}}, "structure": {"origin_choice": 2, "cell": {"a": 8.236, "c": 6.561}, "sites": [["C", "2a", 0.25, 0.25, 0.25], ["C", "8g", 0.0343, 0.6973, 0.1255], ["C", "8g", 0.1356, 0.3532, 0.3822], ["H", "8g", 0.0556, 0.2752, 0.4722], ["H", "8g", 0.0609, 0.4311, 0.2855], ["N", "8g", 0.0457, 0.2243, 0.9831]], "relaxed_in": "r²SCAN+rVV10", "starting_structure": "a measured one from the Crystallography Open Database"}, "ground_state": {"method": "r²SCAN+rVV10", "program": "our DFT code", "energy_above_hull_meV_per_atom": 484, "magnetic_order": "none"}, "notes_on_the_results": {"notes": ["The rest of the states lies in shells that aren't named, such as most elements' outer s, or in no orbital, as between the atoms. At the valence-band top it is so large that the named shells are a poor description."]}, "run_times": {"this_property": ["Our DFT code, r²SCAN+rVV10 single point with density of states (42 atoms, 36 k-points, 441-point k-mesh for the density of states): 31 s on 16 vCPUs (Intel Xeon)."]}}